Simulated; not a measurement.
{"series": "Guests on Te's site in TeO2 (P4_12_12)", "what_changes": "the guest", "about": "These values are gathered from the members' own records, and the series may have further members that aren't given here. A pair of members is compared in the methods that have both. The methods disagree on it if two put it in opposite orders, each by more than any stated margin, and it's otherwise too close to tell if one is within that margin. Signs are counted likewise. A percentage is null where the mean size is within the margin. Agreement between methods doesn't show that they're right.", "quantities": [{"quantity": "the donor level, at which it stops being positive, in eV below the conduction-band bottom", "methods_and_checks": ["Each member is one guest atom in a supercell at one k-point, corrected for the cell's size, and usually by a larger cell in r²SCAN, which in narrow gaps has four. With VASP its structures were searched for in PBEsol and relaxed in r²SCAN, with rVV10 where that is named. The hybrids HSE06 and DD-RSH-CAM, in our DFT code, start mainly from those and from each other's, and r²SCAN's levels are set against HSE06's band edges, so the three aren't independent. Spin–orbit coupling is left out. Where an element has several sites, members may be on different ones. A value that isn't settled is left out, and the members' own records have further doubts. On 104 measured levels r²SCAN was 14% of the gap off on average, which passed our mark. It missed on 3d metals on a site and in Ge. On 105 measured levels HSE06 was 13% of the gap off on average, which passed our mark. It missed on 3d metals on a site, on interstitials and in Ge. On 98 measured levels DD-RSH-CAM was 16% of the gap off on average, which passed our mark. It missed on 3d metals on a site, on interstitials, in Ge, on single acceptors, on interstitial hydrogen and on 3d metals. The tests of the method as it's run here weren't blind: the calculation, and our rules for which values count, were refined after results on those cases had been seen, though nothing was fitted to them. In earlier blind tests against measurement, all three passed our mark on hydrogen and missed it on single donors, and r²SCAN passed it on 3d metals and missed it on single acceptors. A level in the gap is never negative, so the tally of signs says nothing here."], "members": [{"member": "Li", "note": "None is counted, though there may be one, in r²SCAN. It isn't settled in HSE06 and DD-RSH-CAM."}, {"member": "B", "note": "It is (+1/−1) in each method.", "r²SCAN": 3.32, "HSE06": 3.37, "DD-RSH-CAM": 3.76}, {"member": "Na", "note": "It is (+1/−1) in HSE06 and DD-RSH-CAM. It isn't settled in r²SCAN.", "HSE06": 3.0, "DD-RSH-CAM": 3.39}, {"member": "Mg", "note": "None is counted, though there may be one, in each method."}, {"member": "Al", "note": "None is counted, though there may be one, in r²SCAN. It isn't settled in HSE06 and DD-RSH-CAM."}, {"member": "Si", "note": "None is counted, though there may be one, in each method."}, {"member": "P", "r²SCAN": 1.88, "HSE06": 1.93, "DD-RSH-CAM": 2.26}, {"member": "K", "note": "It is (+1/−1) in each method.", "r²SCAN": 2.79, "HSE06": 2.97, "DD-RSH-CAM": 3.36}, {"member": "Ca", "note": "None is counted, though there may be one, in each method."}, {"member": "V", "r²SCAN": 1.93, "HSE06": 2.32, "DD-RSH-CAM": 3.34}, {"member": "Cr", "note": "It is (+2/0) in each method.", "r²SCAN": 2.68, "HSE06": 3.21, "DD-RSH-CAM": 4.41}, {"member": "Mn", "note": "It is (+2/0) in r²SCAN and HSE06.", "r²SCAN": 3.51, "HSE06": 4.05, "DD-RSH-CAM": 4.48}, {"member": "Co", "note": "It isn't settled in HSE06 and DD-RSH-CAM.", "r²SCAN": 3.53}, {"member": "Zn", "note": "None is counted, though there may be one, in each method."}, {"member": "Ga", "note": "None is counted, though there may be one, in r²SCAN. It isn't settled in HSE06 and DD-RSH-CAM."}, {"member": "Ge", "note": "None is counted, though there may be one, in each method."}, {"member": "As", "note": "It is (+1/−1) in each method.", "r²SCAN": 2.77, "HSE06": 2.78, "DD-RSH-CAM": 3.03}, {"member": "Sr", "note": "None is counted, though there may be one, in r²SCAN. It isn't settled in HSE06 and DD-RSH-CAM."}, {"member": "Y", "note": "It is (+1/−1) in r²SCAN and HSE06. It is (+2/−1) in DD-RSH-CAM.", "r²SCAN": 3.17, "HSE06": 3.26, "DD-RSH-CAM": 3.55}, {"member": "Nb", "note": "It is (+1/−1) in each method.", "r²SCAN": 1.52, "HSE06": 1.61, "DD-RSH-CAM": 1.96}, {"member": "Mo", "note": "It is (+2/0) in each method.", "r²SCAN": 2.01, "HSE06": 2.16, "DD-RSH-CAM": 2.59}, {"member": "Rh", "note": "It isn't settled in DD-RSH-CAM.", "r²SCAN": 3.16, "HSE06": 3.43}, {"member": "Pd", "note": "It is (+1/−1) in HSE06. It isn't settled in DD-RSH-CAM.", "r²SCAN": 3.35, "HSE06": 3.41}, {"member": "Ag", "note": "It is (+1/−1) in r²SCAN. It is (+1/−2) in HSE06 and DD-RSH-CAM.", "r²SCAN": 2.96, "HSE06": 3.01, "DD-RSH-CAM": 3.27}, {"member": "In", "note": "None is counted, though there may be one, in r²SCAN. It isn't settled in HSE06 and DD-RSH-CAM. It was also given starting structures that our other runs suggested, which other members may have lacked."}, {"member": "Sn", "note": "None is counted, though there may be one, in each method."}, {"member": "Sb", "note": "It is (+1/−1) in each method.", "r²SCAN": 2.94, "HSE06": 3.06, "DD-RSH-CAM": 3.41}, {"member": "Ba", "note": "None is counted, though there may be one, in each method."}, {"member": "Gd", "note": "It is (+1/−1) in each method. Its 4f electrons are held in the core.", "r²SCAN": 3.16, "HSE06": 3.24, "DD-RSH-CAM": 3.53}, {"member": "Er", "note": "It is (+1/−1) in r²SCAN and HSE06. It is (+2/−1) in DD-RSH-CAM. Its 4f electrons are held in the core.", "r²SCAN": 3.19, "HSE06": 3.25, "DD-RSH-CAM": 3.54}, {"member": "Ta", "note": "It is (+1/−1) in each method.", "r²SCAN": 1.61, "HSE06": 1.69, "DD-RSH-CAM": 2.03}, {"member": "W", "note": "It is (+2/0) in each method.", "r²SCAN": 2.13, "HSE06": 2.22, "DD-RSH-CAM": 2.64}, {"member": "Ir", "r²SCAN": 2.77, "HSE06": 2.89, "DD-RSH-CAM": 3.3}, {"member": "Pt", "note": "It isn't settled in DD-RSH-CAM.", "r²SCAN": 3.27, "HSE06": 3.64}, {"member": "Au", "note": "It is (+1/−1) in each method. It was also given starting structures that our other runs suggested, which other members may have lacked.", "r²SCAN": 3.1, "HSE06": 3.19, "DD-RSH-CAM": 3.46}, {"member": "Bi", "note": "It is (+1/−1) in r²SCAN. It isn't settled in HSE06 and DD-RSH-CAM.", "r²SCAN": 3.23}], "agreement": {"margin": 0.05, "all methods": {"on_each_member's_sign": {"agree": 22, "disagree": 0}, "on_each_pair's_order": {"agree": 186, "disagree": 17, "too_close_to_tell": 25}}, "HSE06 against r²SCAN": {"on_each_member's_sign": {"agree": 21, "disagree": 0}, "on_each_pair's_order": {"agree": 181, "disagree": 9, "too_close_to_tell": 20}, "mean_difference": 0.165, "mean_absolute_difference_as_percent_of_the_mean_size": 6.1, "mean_absolute_difference_in_changes_between_members_as_percent_of_their_mean_size": 23.3}, "DD-RSH-CAM against r²SCAN": {"on_each_member's_sign": {"agree": 18, "disagree": 0}, "on_each_pair's_order": {"agree": 124, "disagree": 15, "too_close_to_tell": 14}, "mean_difference": 0.582, "mean_absolute_difference_as_percent_of_the_mean_size": 22.1, "mean_absolute_difference_in_changes_between_members_as_percent_of_their_mean_size": 50.9}}}, {"quantity": "the acceptor level, at which it turns negative, in eV above the valence-band top", "methods_and_checks": ["Each member is one guest atom in a supercell at one k-point, corrected for the cell's size, and usually by a larger cell in r²SCAN, which in narrow gaps has four. With VASP its structures were searched for in PBEsol and relaxed in r²SCAN, with rVV10 where that is named. The hybrids HSE06 and DD-RSH-CAM, in our DFT code, start mainly from those and from each other's, and r²SCAN's levels are set against HSE06's band edges, so the three aren't independent. Spin–orbit coupling is left out. Where an element has several sites, members may be on different ones. A value that isn't settled is left out, and the members' own records have further doubts. On 104 measured levels r²SCAN was 14% of the gap off on average, which passed our mark. It missed on 3d metals on a site and in Ge. On 105 measured levels HSE06 was 13% of the gap off on average, which passed our mark. It missed on 3d metals on a site, on interstitials and in Ge. On 98 measured levels DD-RSH-CAM was 16% of the gap off on average, which passed our mark. It missed on 3d metals on a site, on interstitials, in Ge, on single acceptors, on interstitial hydrogen and on 3d metals. The tests of the method as it's run here weren't blind: the calculation, and our rules for which values count, were refined after results on those cases had been seen, though nothing was fitted to them. In earlier blind tests against measurement, all three passed our mark on hydrogen and missed it on single donors, and r²SCAN passed it on 3d metals and missed it on single acceptors. A level in the gap is never negative, so the tally of signs says nothing here."], "members": [{"member": "Li", "note": "None is counted, though there may be one, in r²SCAN. It isn't settled in HSE06 and DD-RSH-CAM."}, {"member": "B", "note": "It is (+1/−1) in each method.", "r²SCAN": 0.84, "HSE06": 0.83, "DD-RSH-CAM": 1.21}, {"member": "Na", "note": "It is (+1/−1) in HSE06 and DD-RSH-CAM. It isn't settled in r²SCAN.", "HSE06": 1.19, "DD-RSH-CAM": 1.58}, {"member": "Mg", "note": "It is (0/−2) in each method.", "r²SCAN": 1.12, "HSE06": 1.08, "DD-RSH-CAM": 1.59}, {"member": "Al", "note": "None is counted, though there may be one, in r²SCAN. It isn't settled in HSE06 and DD-RSH-CAM."}, {"member": "Si", "note": "It is (0/−2) in each method.", "r²SCAN": 3.18, "HSE06": 3.14, "DD-RSH-CAM": 3.59}, {"member": "P", "r²SCAN": 2.46, "HSE06": 2.34, "DD-RSH-CAM": 2.74}, {"member": "K", "note": "It is (+1/−1) in each method.", "r²SCAN": 1.38, "HSE06": 1.22, "DD-RSH-CAM": 1.61}, {"member": "Ca", "note": "It is (0/−2) in each method.", "r²SCAN": 1.26, "HSE06": 1.2, "DD-RSH-CAM": 1.65}, {"member": "V", "r²SCAN": 2.65, "HSE06": 2.31, "DD-RSH-CAM": 2.09}, {"member": "Cr", "r²SCAN": 1.75, "HSE06": 1.29, "DD-RSH-CAM": 0.88}, {"member": "Mn", "r²SCAN": 1.53, "HSE06": 0.97, "DD-RSH-CAM": 0.57}, {"member": "Co", "note": "It isn't settled in HSE06 and DD-RSH-CAM.", "r²SCAN": 1.04}, {"member": "Zn", "note": "It is (0/−2) in each method.", "r²SCAN": 1.15, "HSE06": 1.09, "DD-RSH-CAM": 1.58}, {"member": "Ga", "note": "None is counted, though there may be one, in r²SCAN. It isn't settled in HSE06 and DD-RSH-CAM."}, {"member": "Ge", "note": "It is (0/−2) in each method.", "r²SCAN": 2.6, "HSE06": 2.69, "DD-RSH-CAM": 3.25}, {"member": "As", "note": "It is (+1/−1) in each method.", "r²SCAN": 1.39, "HSE06": 1.41, "DD-RSH-CAM": 1.94}, {"member": "Sr", "note": "It is (0/−2) in r²SCAN. It isn't settled in HSE06 and DD-RSH-CAM.", "r²SCAN": 1.3}, {"member": "Y", "note": "It is (+1/−1) in r²SCAN and HSE06. It is (+2/−1) in DD-RSH-CAM.", "r²SCAN": 0.99, "HSE06": 0.94, "DD-RSH-CAM": 1.42}, {"member": "Nb", "note": "It is (+1/−1) in each method.", "r²SCAN": 2.64, "HSE06": 2.58, "DD-RSH-CAM": 3.01}, {"member": "Mo", "r²SCAN": 2.78, "HSE06": 2.57, "DD-RSH-CAM": 2.74}, {"member": "Rh", "note": "It isn't settled in DD-RSH-CAM.", "r²SCAN": 1.42, "HSE06": 1.07}, {"member": "Pd", "note": "It is (+1/−1) in HSE06. It isn't settled in DD-RSH-CAM.", "r²SCAN": 1.1, "HSE06": 0.78}, {"member": "Ag", "note": "It is (+1/−1) in r²SCAN. It is (+1/−2) in HSE06 and DD-RSH-CAM.", "r²SCAN": 1.2, "HSE06": 1.19, "DD-RSH-CAM": 1.7}, {"member": "In", "note": "None is counted, though there may be one, in r²SCAN. It isn't settled in HSE06 and DD-RSH-CAM. It was also given starting structures that our other runs suggested, which other members may have lacked."}, {"member": "Sn", "note": "It is (0/−2) in HSE06 and DD-RSH-CAM.", "r²SCAN": 2.36, "HSE06": 2.34, "DD-RSH-CAM": 2.74}, {"member": "Sb", "note": "It is (+1/−1) in each method.", "r²SCAN": 1.23, "HSE06": 1.13, "DD-RSH-CAM": 1.56}, {"member": "Ba", "note": "It is (0/−2) in each method.", "r²SCAN": 1.38, "HSE06": 1.3, "DD-RSH-CAM": 1.78}, {"member": "Gd", "note": "It is (+1/−1) in each method. Its 4f electrons are held in the core.", "r²SCAN": 1.0, "HSE06": 0.96, "DD-RSH-CAM": 1.44}, {"member": "Er", "note": "It is (+1/−1) in r²SCAN and HSE06. It is (+2/−1) in DD-RSH-CAM. Its 4f electrons are held in the core.", "r²SCAN": 0.98, "HSE06": 0.94, "DD-RSH-CAM": 1.43}, {"member": "Ta", "note": "It is (+1/−1) in each method.", "r²SCAN": 2.56, "HSE06": 2.51, "DD-RSH-CAM": 2.94}, {"member": "W", "note": "None is counted, though there may be one, in each method."}, {"member": "Ir", "r²SCAN": 1.88, "HSE06": 1.68, "DD-RSH-CAM": 1.87}, {"member": "Pt", "r²SCAN": 1.42, "HSE06": 1.1, "DD-RSH-CAM": 1.29}, {"member": "Au", "note": "It is (+1/−1) in each method. It was also given starting structures that our other runs suggested, which other members may have lacked.", "r²SCAN": 1.07, "HSE06": 1.0, "DD-RSH-CAM": 1.51}, {"member": "Bi", "note": "It is (+1/−1) in r²SCAN. It isn't settled in HSE06 and DD-RSH-CAM.", "r²SCAN": 0.93}], "agreement": {"margin": 0.05, "all methods": {"on_each_member's_sign": {"agree": 28, "disagree": 0}, "on_each_pair's_order": {"agree": 277, "disagree": 53, "too_close_to_tell": 46}}, "HSE06 against r²SCAN": {"on_each_member's_sign": {"agree": 27, "disagree": 0}, "on_each_pair's_order": {"agree": 284, "disagree": 21, "too_close_to_tell": 46}, "mean_difference": -0.136, "mean_absolute_difference_as_percent_of_the_mean_size": 8.6, "mean_absolute_difference_in_changes_between_members_as_percent_of_their_mean_size": 21.8}, "DD-RSH-CAM against r²SCAN": {"on_each_member's_sign": {"agree": 25, "disagree": 0}, "on_each_pair's_order": {"agree": 226, "disagree": 45, "too_close_to_tell": 29}, "mean_difference": 0.213, "mean_absolute_difference_as_percent_of_the_mean_size": 24.5, "mean_absolute_difference_in_changes_between_members_as_percent_of_their_mean_size": 50.7}}}, {"quantity": "formation energy from the elements at 0 K, with the Fermi level in mid-gap, in eV", "methods_and_checks": ["The guest comes from its element at 0 K, and any atom that it replaces returns to its own, so no compound limits their chemical potentials. The Fermi level is in the middle of HSE06's gap, and each method has its own lowest charge there. The elements have r²SCAN's structures and magnetic orders in each method, but for weak moments and moves worth under 0.05 eV, and any change that r²SCAN found in a larger supercell is added in each. Unless it's noted otherwise, the r²SCAN and rev-vdW-DF2 values are VASP's, shifted by our DFT code's difference from it on single points in r²SCAN. The HSE06 value comes from the same code and supercells as its levels, with no dispersion forces. The rev-vdW-DF2 value comes from single points in VASP on r²SCAN's structures and spins, at each charge within 0.5 eV of the lowest in r²SCAN. HSE06's and rev-vdW-DF2's formation energies haven't been checked against measurements."], "members": [{"member": "Li", "r²SCAN": -0.63, "HSE06": -0.94, "rev-vdW-DF2": -0.63}, {"member": "B", "r²SCAN": -2.55, "HSE06": -2.84, "rev-vdW-DF2": -2.29}, {"member": "Na", "r²SCAN": -0.48, "HSE06": -0.7, "rev-vdW-DF2": -0.42}, {"member": "Mg", "r²SCAN": -3.13, "HSE06": -3.25, "rev-vdW-DF2": -2.98}, {"member": "Al", "r²SCAN": -4.42, "HSE06": -4.52, "rev-vdW-DF2": -4.05}, {"member": "Si", "r²SCAN": -4.07, "HSE06": -4.2, "rev-vdW-DF2": -3.63}, {"member": "P", "r²SCAN": -2.53, "HSE06": -2.7, "rev-vdW-DF2": -2.04}, {"member": "K", "r²SCAN": -0.41, "HSE06": -0.49, "rev-vdW-DF2": -0.48}, {"member": "Ca", "r²SCAN": -4.62, "HSE06": -4.61, "rev-vdW-DF2": -4.52}, {"member": "V", "note": "The charge in mid-gap is +1 in r²SCAN, 0 in HSE06, +1 in rev-vdW-DF2. HSE06's value rests on elemental V, and a hybrid is poorly suited to a metal with partly filled d bands. The shift of VASP's values is 0.35 eV downwards.", "r²SCAN": -3.77, "HSE06": -3.94, "rev-vdW-DF2": -3.53}, {"member": "Cr", "note": "The charge in mid-gap is −1 in r²SCAN, −1 in HSE06, 0 in rev-vdW-DF2. HSE06's value rests on elemental Cr, and a hybrid is poorly suited to a magnetic metal.", "r²SCAN": -1.97, "HSE06": -2.29, "rev-vdW-DF2": -1.3}, {"member": "Mn", "note": "The charge in mid-gap is −1 in r²SCAN, −2 in HSE06, −1 in rev-vdW-DF2. HSE06's value rests on elemental Mn, and a hybrid is poorly suited to a magnetic metal.", "r²SCAN": -1.68, "HSE06": -2.22, "rev-vdW-DF2": -1.04}, {"member": "Co", "note": "The charge in mid-gap is −2 in r²SCAN, −1 in rev-vdW-DF2.", "r²SCAN": 0.61, "rev-vdW-DF2": 1.44}, {"member": "Zn", "r²SCAN": -0.27, "HSE06": -0.58, "rev-vdW-DF2": -0.09}, {"member": "Ga", "r²SCAN": -1.47, "HSE06": -1.68, "rev-vdW-DF2": -1.25}, {"member": "Ge", "note": "The shift of VASP's values is 0.21 eV downwards.", "r²SCAN": -0.66, "HSE06": -0.82, "rev-vdW-DF2": -0.47}, {"member": "As", "r²SCAN": -0.06, "HSE06": -0.29, "rev-vdW-DF2": -0.12}, {"member": "Sr", "r²SCAN": -4.56, "HSE06": -4.57, "rev-vdW-DF2": -4.46}, {"member": "Y", "note": "HSE06's value rests on elemental Y, and a hybrid is poorly suited to a metal with partly filled d bands.", "r²SCAN": -7.07, "HSE06": -7.06, "rev-vdW-DF2": -6.74}, {"member": "Nb", "note": "HSE06's value rests on elemental Nb, and a hybrid is poorly suited to a metal with partly filled d bands.", "r²SCAN": -5.02, "HSE06": -4.87, "rev-vdW-DF2": -4.71}, {"member": "Mo", "note": "The charge in mid-gap is +2 in r²SCAN, 0 in HSE06, +2 in rev-vdW-DF2. HSE06's value rests on elemental Mo, and a hybrid is poorly suited to a metal with partly filled d bands.", "r²SCAN": -1.8, "HSE06": -1.42, "rev-vdW-DF2": -1.74}, {"member": "Rh", "note": "HSE06's value rests on elemental Rh, and a hybrid is poorly suited to a metal with partly filled d bands.", "r²SCAN": 2.21, "HSE06": 1.72, "rev-vdW-DF2": 2.42}, {"member": "Pd", "r²SCAN": 2.46, "rev-vdW-DF2": 2.48}, {"member": "Ag", "note": "The charge in mid-gap is −2 in r²SCAN, −3 in HSE06, −2 in rev-vdW-DF2.", "r²SCAN": 2.86, "HSE06": 2.6, "rev-vdW-DF2": 2.81}, {"member": "Cd", "r²SCAN": 0.07, "HSE06": -0.01, "rev-vdW-DF2": 0.23}, {"member": "In", "note": "It was also given starting structures that our other runs suggested, which other members may have lacked.", "r²SCAN": -1.05, "rev-vdW-DF2": -0.79}, {"member": "Sn", "r²SCAN": -0.56, "HSE06": -0.41, "rev-vdW-DF2": -0.5}, {"member": "Sb", "r²SCAN": -0.7, "HSE06": -0.77, "rev-vdW-DF2": -0.68}, {"member": "Ba", "r²SCAN": -4.17, "HSE06": -4.18, "rev-vdW-DF2": -4.11}, {"member": "Gd", "note": "The 4f electrons of Gd are held in the core, in the metal too, which may move all these values alike by some tenths of an eV. Its 4f electrons are held in the core.", "r²SCAN": -6.9, "HSE06": -6.86, "rev-vdW-DF2": -6.51}, {"member": "Er", "note": "The shift of VASP's values is 0.25 eV upwards. The 4f electrons of Er are held in the core, in the metal too, which may move all these values alike by some tenths of an eV. Its 4f electrons are held in the core.", "r²SCAN": -6.85, "HSE06": -6.81, "rev-vdW-DF2": -6.45}, {"member": "Ta", "note": "HSE06's value rests on elemental Ta, and a hybrid is poorly suited to a metal with partly filled d bands.", "r²SCAN": -5.46, "HSE06": -5.27, "rev-vdW-DF2": -5.11}, {"member": "Ir", "note": "HSE06's value rests on elemental Ir, and a hybrid is poorly suited to a metal with partly filled d bands.", "r²SCAN": 3.06, "HSE06": 2.71, "rev-vdW-DF2": 3.15}, {"member": "Pt", "r²SCAN": 2.86, "rev-vdW-DF2": 2.86}, {"member": "Au", "note": "It was also given starting structures that our other runs suggested, which other members may have lacked.", "r²SCAN": 3.42, "HSE06": 3.53, "rev-vdW-DF2": 3.24}, {"member": "Bi", "r²SCAN": -0.75, "HSE06": -0.71, "rev-vdW-DF2": -0.79}], "agreement": {"margin": 0.1, "all methods": {"on_each_member's_sign": {"agree": 33, "disagree": 0, "too_close_to_tell": 3}, "on_each_pair's_order": {"agree": 594, "disagree": 7, "too_close_to_tell": 29}}, "rev-vdW-DF2 against r²SCAN": {"on_each_member's_sign": {"agree": 33, "disagree": 0, "too_close_to_tell": 3}, "on_each_pair's_order": {"agree": 604, "disagree": 2, "too_close_to_tell": 24}, "mean_difference": 0.202, "mean_absolute_difference_as_percent_of_the_mean_size": 8.5, "mean_absolute_difference_in_changes_between_members_as_percent_of_their_mean_size": 7.5}, "HSE06 against r²SCAN": {"on_each_member's_sign": {"agree": 30, "disagree": 0, "too_close_to_tell": 2}, "on_each_pair's_order": {"agree": 472, "disagree": 4, "too_close_to_tell": 20}, "mean_difference": -0.11, "mean_absolute_difference_as_percent_of_the_mean_size": 6.5, "mean_absolute_difference_in_changes_between_members_as_percent_of_their_mean_size": 7.0}}}, {"quantity": "its charge with the Fermi level in mid-gap", "methods_and_checks": ["Each member is one guest atom in a supercell at one k-point, corrected for the cell's size, and usually by a larger cell in r²SCAN, which in narrow gaps has four. With VASP its structures were searched for in PBEsol and relaxed in r²SCAN, with rVV10 where that is named. The hybrids HSE06 and DD-RSH-CAM, in our DFT code, start mainly from those and from each other's, and r²SCAN's levels are set against HSE06's band edges, so the three aren't independent. Spin–orbit coupling is left out. Where an element has several sites, members may be on different ones. A value that isn't settled is left out, and the members' own records have further doubts. On 104 measured levels r²SCAN was 14% of the gap off on average, which passed our mark. It missed on 3d metals on a site and in Ge. On 105 measured levels HSE06 was 13% of the gap off on average, which passed our mark. It missed on 3d metals on a site, on interstitials and in Ge. On 98 measured levels DD-RSH-CAM was 16% of the gap off on average, which passed our mark. It missed on 3d metals on a site, on interstitials, in Ge, on single acceptors, on interstitial hydrogen and on 3d metals. The tests of the method as it's run here weren't blind: the calculation, and our rules for which values count, were refined after results on those cases had been seen, though nothing was fitted to them. In earlier blind tests against measurement, all three passed our mark on hydrogen and missed it on single donors, and r²SCAN passed it on 3d metals and missed it on single acceptors. In the tallies, a charge of 0 or two equal charges count as too close to tell."], "members": [{"member": "Li", "r²SCAN": -3.0, "HSE06": -3.0, "DD-RSH-CAM": -3.0}, {"member": "B", "r²SCAN": -1.0, "HSE06": -1.0, "DD-RSH-CAM": -1.0}, {"member": "Na", "r²SCAN": -3.0, "HSE06": -3.0, "DD-RSH-CAM": -3.0}, {"member": "Mg", "r²SCAN": -2.0, "HSE06": -2.0, "DD-RSH-CAM": -2.0}, {"member": "Al", "r²SCAN": -1.0, "HSE06": -1.0, "DD-RSH-CAM": -1.0}, {"member": "Si", "r²SCAN": 0.0, "HSE06": 0.0, "DD-RSH-CAM": 0.0}, {"member": "P", "r²SCAN": 1.0, "HSE06": 1.0, "DD-RSH-CAM": 1.0}, {"member": "K", "r²SCAN": -3.0, "HSE06": -3.0, "DD-RSH-CAM": -3.0}, {"member": "Ca", "r²SCAN": -2.0, "HSE06": -2.0, "DD-RSH-CAM": -2.0}, {"member": "V", "r²SCAN": 1.0, "HSE06": 0.0, "DD-RSH-CAM": -1.0}, {"member": "Cr", "r²SCAN": -1.0, "HSE06": -1.0, "DD-RSH-CAM": -1.0}, {"member": "Mn", "r²SCAN": -1.0, "HSE06": -2.0, "DD-RSH-CAM": -2.0}, {"member": "Co", "r²SCAN": -2.0}, {"member": "Zn", "r²SCAN": -2.0, "HSE06": -2.0, "DD-RSH-CAM": -2.0}, {"member": "Ga", "r²SCAN": -1.0, "HSE06": -1.0, "DD-RSH-CAM": -1.0}, {"member": "Ge", "r²SCAN": 0.0, "HSE06": 0.0, "DD-RSH-CAM": 0.0}, {"member": "As", "r²SCAN": -1.0, "HSE06": -1.0, "DD-RSH-CAM": -1.0}, {"member": "Sr", "r²SCAN": -2.0, "HSE06": -2.0, "DD-RSH-CAM": -2.0}, {"member": "Y", "r²SCAN": -1.0, "HSE06": -1.0, "DD-RSH-CAM": -1.0}, {"member": "Nb", "r²SCAN": 1.0, "HSE06": 1.0, "DD-RSH-CAM": 1.0}, {"member": "Mo", "r²SCAN": 2.0, "HSE06": 0.0, "DD-RSH-CAM": 0.0}, {"member": "Rh", "r²SCAN": -1.0, "HSE06": -1.0}, {"member": "Pd", "r²SCAN": -2.0}, {"member": "Ag", "r²SCAN": -2.0, "HSE06": -3.0, "DD-RSH-CAM": -3.0}, {"member": "Cd", "r²SCAN": -2.0, "HSE06": -2.0, "DD-RSH-CAM": -2.0}, {"member": "In", "note": "It was also given starting structures that our other runs suggested, which other members may have lacked.", "r²SCAN": -1.0}, {"member": "Sn", "r²SCAN": 0.0, "HSE06": 0.0, "DD-RSH-CAM": 0.0}, {"member": "Sb", "r²SCAN": -1.0, "HSE06": -1.0, "DD-RSH-CAM": -1.0}, {"member": "Ba", "r²SCAN": -2.0, "HSE06": -2.0, "DD-RSH-CAM": -2.0}, {"member": "Gd", "note": "Its 4f electrons are held in the core.", "r²SCAN": -1.0, "HSE06": -1.0, "DD-RSH-CAM": -1.0}, {"member": "Er", "note": "Its 4f electrons are held in the core.", "r²SCAN": -1.0, "HSE06": -1.0, "DD-RSH-CAM": -1.0}, {"member": "Ta", "r²SCAN": 1.0, "HSE06": 1.0, "DD-RSH-CAM": 1.0}, {"member": "Ir", "r²SCAN": -1.0, "HSE06": -1.0, "DD-RSH-CAM": -1.0}, {"member": "Pt", "r²SCAN": -2.0}, {"member": "Au", "note": "It was also given starting structures that our other runs suggested, which other members may have lacked.", "r²SCAN": -1.0, "HSE06": -1.0, "DD-RSH-CAM": -2.0}, {"member": "Bi", "r²SCAN": -1.0, "HSE06": -1.0, "DD-RSH-CAM": -1.0}], "agreement": {"all methods": {"on_each_member's_sign": {"agree": 27, "disagree": 1, "too_close_to_tell": 4}, "on_each_pair's_order": {"agree": 336, "disagree": 6, "too_close_to_tell": 154}}, "HSE06 against r²SCAN": {"on_each_member's_sign": {"agree": 27, "disagree": 0, "too_close_to_tell": 5}, "on_each_pair's_order": {"agree": 353, "disagree": 3, "too_close_to_tell": 140}, "mean_difference": -0.156, "mean_absolute_difference_as_percent_of_the_mean_size": 11.6, "mean_absolute_difference_in_changes_between_members_as_percent_of_their_mean_size": 21.5}, "DD-RSH-CAM against r²SCAN": {"on_each_member's_sign": {"agree": 26, "disagree": 1, "too_close_to_tell": 4}, "on_each_pair's_order": {"agree": 319, "disagree": 6, "too_close_to_tell": 140}, "mean_difference": -0.226, "mean_absolute_difference_as_percent_of_the_mean_size": 16.7, "mean_absolute_difference_in_changes_between_members_as_percent_of_their_mean_size": 29.5}}}, {"quantity": "the distance from the guest to its nearest atom at that charge, in Å", "methods_and_checks": ["It is VASP's, in the first supercell, after a search in PBEsol, and wasn't checked against measurement. Each functional relaxes from the last one's structure, and stops once it's predicted to gain under 8 meV more (16 in r²SCAN, after its first step), so distances may be a few hundredths of an Å off its own minimum, or still the last one's."], "members": [{"member": "Li", "r²SCAN": 1.91}, {"member": "B", "r²SCAN": 1.35}, {"member": "Na", "r²SCAN": 2.23}, {"member": "Mg", "r²SCAN": 1.93}, {"member": "Al", "r²SCAN": 1.74}, {"member": "Si", "r²SCAN": 1.61}, {"member": "P", "r²SCAN": 1.51}, {"member": "K", "r²SCAN": 2.53}, {"member": "Ca", "r²SCAN": 2.26}, {"member": "V", "r²SCAN": 1.66}, {"member": "Cr", "r²SCAN": 1.81}, {"member": "Mn", "r²SCAN": 1.85}, {"member": "Co", "r²SCAN": 1.93}, {"member": "Zn", "r²SCAN": 1.91}, {"member": "Ga", "r²SCAN": 1.82}, {"member": "Ge", "r²SCAN": 1.75}, {"member": "As", "r²SCAN": 1.78}, {"member": "Sr", "r²SCAN": 2.42}, {"member": "Y", "r²SCAN": 2.18}, {"member": "Nb", "r²SCAN": 1.79}, {"member": "Mo", "r²SCAN": 1.71}, {"member": "Rh", "r²SCAN": 1.93}, {"member": "Pd", "r²SCAN": 2.02}, {"member": "Ag", "r²SCAN": 2.11}, {"member": "Cd", "r²SCAN": 2.19}, {"member": "In", "note": "It was also given starting structures that our other runs suggested, which other members may have lacked.", "r²SCAN": 2.07}, {"member": "Sn", "r²SCAN": 1.96}, {"member": "Sb", "r²SCAN": 1.98}, {"member": "Ba", "r²SCAN": 2.56}, {"member": "Gd", "note": "Its 4f electrons are held in the core.", "r²SCAN": 2.22}, {"member": "Er", "note": "Its 4f electrons are held in the core.", "r²SCAN": 2.13}, {"member": "Ta", "r²SCAN": 1.8}, {"member": "Ir", "r²SCAN": 1.97}, {"member": "Pt", "r²SCAN": 2.04}, {"member": "Au", "note": "It was also given starting structures that our other runs suggested, which other members may have lacked.", "r²SCAN": 2.02}, {"member": "Bi", "r²SCAN": 2.14}]}]}